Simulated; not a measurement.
{"series": "Responses to fields and strains: HfO2 with 2 X on cation sites and 2 anion vacancies, in a cell of 32 formula units, as a (111) film at +2% strain", "what_changes": "the element X", "about": "These values are gathered from the members' own records, and the series may have further members that aren't given here. A pair of members is compared in the methods that have both. The methods disagree on it if two put it in opposite orders, each by more than any stated margin, and it's otherwise too close to tell if one is within that margin. Signs are counted likewise. A percentage is null where the mean size is within the margin. Agreement between methods doesn't show that they're right.", "quantities": [{"quantity": "the polar phase's static permittivity normal to the film", "methods_and_checks": ["DFT, for one domain at 0 K, from structures that the learned potential PET-MAD proposed. Each functional has its own relaxations. Against measurements, the static permittivity of stress-free cells in r²SCAN+rVV10 had errors of −31 to +145% (8 values) in HfO2 and its alloys and −11 to +27% (6 values) in ZrO2 and its alloys."], "members": [{"member": "Sr", "note": "In every method the polar cell lies 26 to 29% of the way from the pure phase to the tetragonal phase, so its piezoelectric constants can be far from an undistorted one's.", "r²SCAN+rVV10": 26.1, "r²SCAN": 27.3, "PBEsol": 27.6, "LDA": 25.1}, {"member": "Mg", "r²SCAN+rVV10": 23.8, "r²SCAN": 24.0, "PBEsol": 25.1, "LDA": 24.2}, {"member": "Ca", "r²SCAN+rVV10": 23.4, "r²SCAN": 23.6, "PBEsol": 24.9, "LDA": 25.5}, {"member": "Ba", "note": "In r²SCAN and PBEsol the polar cell lies 26 to 28% of the way from the pure phase to the tetragonal phase, so its piezoelectric constants can be far from an undistorted one's.", "r²SCAN+rVV10": 26.9, "r²SCAN": 31.1, "PBEsol": 29.6, "LDA": 25.7}], "agreement": {"margin": 0.3, "all methods": {"on_each_member's_sign": {"agree": 4, "disagree": 0}, "on_each_pair's_order": {"agree": 3, "disagree": 2, "too_close_to_tell": 1}}, "r²SCAN against r²SCAN+rVV10": {"on_each_member's_sign": {"agree": 4, "disagree": 0}, "on_each_pair's_order": {"agree": 6, "disagree": 0}, "mean_difference": 1.45, "mean_absolute_difference_as_percent_of_the_mean_size": 5.8, "mean_absolute_difference_in_changes_between_members_as_percent_of_their_mean_size": 101.6}, "PBEsol against r²SCAN+rVV10": {"on_each_member's_sign": {"agree": 4, "disagree": 0}, "on_each_pair's_order": {"agree": 5, "disagree": 0, "too_close_to_tell": 1}, "mean_difference": 1.75, "mean_absolute_difference_as_percent_of_the_mean_size": 7.0, "mean_absolute_difference_in_changes_between_members_as_percent_of_their_mean_size": 32.8}, "LDA against r²SCAN+rVV10": {"on_each_member's_sign": {"agree": 4, "disagree": 0}, "on_each_pair's_order": {"agree": 3, "disagree": 2, "too_close_to_tell": 1}, "mean_difference": 0.075, "mean_absolute_difference_as_percent_of_the_mean_size": 4.7, "mean_absolute_difference_in_changes_between_members_as_percent_of_their_mean_size": 88.3}}}, {"quantity": "the polar phase's e33, in C/m²", "methods_and_checks": ["DFT, for one domain at 0 K, from structures that the learned potential PET-MAD proposed. Each functional has its own relaxations. Signs are for an axis along the polarisation, as counted from the fluorite structure. This quantity wasn't checked against measurements in HfO2 or ZrO2."], "members": [{"member": "Sr", "note": "In every method the polar cell lies 26 to 29% of the way from the pure phase to the tetragonal phase, so its piezoelectric constants can be far from an undistorted one's.", "r²SCAN": -1.53, "PBEsol": -1.38, "LDA": -1.01}, {"member": "Mg", "r²SCAN": -0.81, "PBEsol": -0.75, "LDA": -0.74}, {"member": "Ca", "r²SCAN": -1.13, "PBEsol": -1.0, "LDA": -0.88}, {"member": "Ba", "note": "In r²SCAN and PBEsol the polar cell lies 26 to 28% of the way from the pure phase to the tetragonal phase, so its piezoelectric constants can be far from an undistorted one's.", "r²SCAN": -2.66, "PBEsol": -2.12, "LDA": -1.47}]}, {"quantity": "the polar phase's d33 with its plane clamped, in pm/V", "methods_and_checks": ["DFT, for one domain at 0 K, from structures that the learned potential PET-MAD proposed. Each functional has its own relaxations. Signs are for an axis along the polarisation, as counted from the fluorite structure. This quantity wasn't checked against measurements in HfO2 or ZrO2."], "members": [{"member": "Sr", "note": "In every method the polar cell lies 26 to 29% of the way from the pure phase to the tetragonal phase, so its piezoelectric constants can be far from an undistorted one's.", "r²SCAN": 2.43, "PBEsol": 2.27, "LDA": 1.75}, {"member": "Mg", "r²SCAN": 4.05, "PBEsol": 4.79, "LDA": 4.52}, {"member": "Ca", "r²SCAN": 1.36, "PBEsol": 2.71, "LDA": 6.01}, {"member": "Ba", "note": "In r²SCAN and PBEsol the polar cell lies 26 to 28% of the way from the pure phase to the tetragonal phase, so its piezoelectric constants can be far from an undistorted one's.", "r²SCAN": 5.2, "PBEsol": 2.5, "LDA": 0.96}]}, {"quantity": "the tetragonal phase's static permittivity normal to the film, with its fourfold axis at about 55° to the film's normal", "methods_and_checks": ["DFT, for one domain at 0 K, from structures that the learned potential PET-MAD proposed. Each functional has its own relaxations. Against measurements, the static permittivity of stress-free cells in r²SCAN+rVV10 had errors of −31 to +145% (8 values) in HfO2 and its alloys and −11 to +27% (6 values) in ZrO2 and its alloys."], "members": [{"member": "Sr", "note": "In every method the tetragonal cell has distorted with the cell's own period, and only 18 to 27% of the Hf and Zr that could have eight bonds keep them. That can halve its permittivity.", "r²SCAN+rVV10": 22.7, "r²SCAN": 23.4, "PBEsol": 24.2, "LDA": 22.5}, {"member": "Mg", "note": "In every method the tetragonal cell has distorted with the cell's own period, and only 31 to 40% of the Hf and Zr that could have eight bonds keep them. That can halve its permittivity.", "r²SCAN+rVV10": 22.7, "r²SCAN": 24.3, "PBEsol": 24.3, "LDA": 22.4}, {"member": "Ca", "note": "In every method the tetragonal cell has distorted with the cell's own period, and only 18 to 27% of the Hf and Zr that could have eight bonds keep them. That can halve its permittivity.", "r²SCAN+rVV10": 22.7, "r²SCAN": 23.2, "PBEsol": 24.3, "LDA": 23.3}, {"member": "Ba", "note": "In every method the tetragonal cell has distorted with the cell's own period, and only 13 to 18% of the Hf and Zr that could have eight bonds keep them. That can halve its permittivity.", "r²SCAN+rVV10": 23.9, "r²SCAN": 25.0, "PBEsol": 25.0, "LDA": 23.8}], "agreement": {"margin": 0.2, "all methods": {"on_each_member's_sign": {"agree": 4, "disagree": 0}, "on_each_pair's_order": {"agree": 3, "disagree": 1, "too_close_to_tell": 2}}, "r²SCAN against r²SCAN+rVV10": {"on_each_member's_sign": {"agree": 4, "disagree": 0}, "on_each_pair's_order": {"agree": 3, "disagree": 0, "too_close_to_tell": 3}, "mean_difference": 0.975, "mean_absolute_difference_as_percent_of_the_mean_size": 4.2, "mean_absolute_difference_in_changes_between_members_as_percent_of_their_mean_size": 102.8}, "PBEsol against r²SCAN+rVV10": {"on_each_member's_sign": {"agree": 4, "disagree": 0}, "on_each_pair's_order": {"agree": 3, "disagree": 0, "too_close_to_tell": 3}, "mean_difference": 1.45, "mean_absolute_difference_as_percent_of_the_mean_size": 6.3, "mean_absolute_difference_in_changes_between_members_as_percent_of_their_mean_size": 44.4}, "LDA against r²SCAN+rVV10": {"on_each_member's_sign": {"agree": 4, "disagree": 0}, "on_each_pair's_order": {"agree": 3, "disagree": 0, "too_close_to_tell": 3}, "mean_difference": 0.0, "mean_absolute_difference_in_changes_between_members_as_percent_of_their_mean_size": 77.8}}}, {"quantity": "the monoclinic phase's static permittivity normal to the film, with its long axis (when stress-free) at about 55° to the film's normal, its twofold axis at about 55° to the film's normal and the normal within its obtuse angle", "methods_and_checks": ["DFT, for one domain at 0 K, from structures that the learned potential PET-MAD proposed. Each functional has its own relaxations. Against measurements, the static permittivity of stress-free cells in r²SCAN+rVV10 had errors of −31 to +145% (8 values) in HfO2 and its alloys and −11 to +27% (6 values) in ZrO2 and its alloys."], "members": [{"member": "Sr", "r²SCAN+rVV10": 21.2, "r²SCAN": 20.4, "PBEsol": 25.6, "LDA": 19.8}, {"member": "Mg", "r²SCAN+rVV10": 17.9, "r²SCAN": 18.3, "PBEsol": 18.8, "LDA": 17.9}, {"member": "Ca", "r²SCAN+rVV10": 18.2, "r²SCAN": 18.5, "PBEsol": 19.0, "LDA": 18.1}], "agreement": {"margin": 0.2, "all methods": {"on_each_member's_sign": {"agree": 3, "disagree": 0}, "on_each_pair's_order": {"agree": 2, "disagree": 0, "too_close_to_tell": 1}}, "r²SCAN against r²SCAN+rVV10": {"on_each_member's_sign": {"agree": 3, "disagree": 0}, "on_each_pair's_order": {"agree": 2, "disagree": 0, "too_close_to_tell": 1}, "mean_difference": -0.0333, "mean_absolute_difference_as_percent_of_the_mean_size": 2.6, "mean_absolute_difference_in_changes_between_members_as_percent_of_their_mean_size": 36.4}, "PBEsol against r²SCAN+rVV10": {"on_each_member's_sign": {"agree": 3, "disagree": 0}, "on_each_pair's_order": {"agree": 2, "disagree": 0, "too_close_to_tell": 1}, "mean_difference": 2.03, "mean_absolute_difference_as_percent_of_the_mean_size": 10.6, "mean_absolute_difference_in_changes_between_members_as_percent_of_their_mean_size": 109.1}, "LDA against r²SCAN+rVV10": {"on_each_member's_sign": {"agree": 3, "disagree": 0}, "on_each_pair's_order": {"agree": 2, "disagree": 0, "too_close_to_tell": 1}, "mean_difference": -0.5, "mean_absolute_difference_as_percent_of_the_mean_size": 2.6, "mean_absolute_difference_in_changes_between_members_as_percent_of_their_mean_size": 42.4}}}]}